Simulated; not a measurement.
{"formula": "Zr2Pt2GaSb", "space_group": "I-42d", "property": "point defect", "of": {"defect": "As on Sb's site"}, "method": {"name": "r²SCAN supercell at one k-point, searched from several starting structures in PBEsol, corrected for its size, and set against HSE06's band edges", "program": "VASP 6.6.1, with our DFT code for the band edges and the permittivity, and pydefect 0.10.1 for the correction"}, "notes": ["An electron that might trap itself beside it wasn't sought. Only the nearest neighbours are listed, so longer bonds may be left out.", "The remaining notes are on the crystal's structure and ground state.", "In an intermetallic compound, boride, carbide or silicide of a transition metal, the gap in r²SCAN can be too wide as well as too narrow.", "With spin–orbit coupling a gap in r²SCAN is usually too narrow, so it needn't be nearer the real one than the gap without."], "structure": {"cell": {"a": 6.292, "c": 12.567}, "sites": [["Zr", "8c", 0, 0, 0.2446], ["Pt", "8d", 0.2443, 0.25, 0.125], ["Ga", "4a", 0, 0, 0], ["Sb", "4b", 0, 0, 0.5]], "relaxed_in": "r²SCAN", "starting_structure": "a calculated one from the Open Quantum Materials Database"}, "values": {"host_band_gap_eV": 1.4, "stable_charges": [0], "transition_levels": [], "formation_energy_with_fermi_level_at_valence_band_top_eV": {"0": 0.26}, "formation_energy_with_fermi_level_in_mid_gap_eV": 0.26, "growth_for_these_energies": {"favours_the_defect": "most", "chemical_potentials_from_elements_at_0_K_eV": {"As": -0.56, "Sb": -0.39}, "in_equilibrium_with": ["solid ZrAs from the Materials Project", "solid Pt₂ZrGa from our own calculations"]}}, "ground_state": {"method": "r²SCAN", "program": "our DFT code", "energy_above_hull_meV_per_atom": 0, "magnetic_order": "none"}, "notes_on_the_results": {"notes": ["Charges from +2 to −2 were calculated, in a supercell of 60 atoms whose images lie 11.8 Å apart. There, at one mean-value k-point, away from Γ, VASP relaxed 15 defect structures with PBEsol, and then, with r²SCAN, the best at each charge that the defect held. A relaxation stops, often at its first step in the second functional, once it is predicted to gain under 4 meV more in the first or 8 meV in the second, and that gain is counted. One that runs out of steps may have up to 50 meV left. The size correction (after Kumagai and Oba) uses a static permittivity of 20.", "Aligned by the mean electrostatic potential, HSE06's valence-band top lies 0.19 eV below r²SCAN's, and its conduction-band bottom level with r²SCAN's, whose gap is 1.22 eV with the supercell's settings. These values leave out spin–orbit coupling, which narrows the ground state's gap by 0.13 eV. Unless it is said below, a deep level stays put while those edges move, so its depth changes by that edge's shift.", "The defect is neutral at every Fermi level, with no level in the gap.", "At a charge of 0, it has 4 Pt at 2.71 Å and 6 Zr at 3.11 to 3.18 Å, where Sb had 4 Pt at 2.74 Å and 6 Zr at 3.15 to 3.21 Å."], "on_the_method": {"known_error": "This sort of defect wasn't checked systematically, but donors' levels deeper than 0.1 eV were 0.4 eV from measured ones on average, and anion vacancies' 0.6 eV; formation energies were 0.5 eV off for Schottky and Frenkel pairs, nearly all in halides, and a like calculation of neutral oxygen vacancies was 0.8 eV off."}}, "run_times": {"this_property": ["Our DFT code, r²SCAN single point (12 atoms, 36 k-points): 10 s on 4 vCPUs (AMD EPYC).", "Our DFT code, HSE06 single point with band energies (12 atoms, 75 k-points, bands at 2 k-points): 2.3 min on 16 vCPUs (AMD EPYC).", "Our DFT code, r²SCAN single point with band energies (12 atoms, 75 k-points, bands at 4 k-points): 13 s on 4 vCPUs (AMD EPYC).", "Our DFT code, r²SCAN DFPT Γ-point phonons, permittivity and Born charges with their ground state (12 atoms, 5×5×5 k-mesh, further k-points of its own for the field's response): 69 s on 16 vCPUs (AMD EPYC).", "pydefect, finite-size charge corrections, 12 runs: 2 s each on 4 vCPUs (AMD EPYC), summing to 24 s.", "Its runs, timed or not, include those on the perfect crystal, and any on an element, but not those behind its hull of competing phases."]}}